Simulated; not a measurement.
{"formula": "Ca2PuZrN4", "space_group": "P2/m", "property": "effective masses", "method": {"name": "r²SCAN without spin–orbit coupling or phonons, as the bare bands' conductivity masses, averaged over each edge's carriers at 300 K", "program": "The DFT code and BoltzTraP2 26.3.1", "known_error": "We have no test on magnets or on f bands, whose masses depend strongly on the functional."}, "notes": ["A carrier's mass is the harmonic mean over directions.", "The distance to the next band is the least at one k-point, among the states within 0.1 eV of the edge.", "The moments are held in their order, which a real crystal may have lost at 300 K. Another order, even of nearly the same energy, can halve or double a heavy mass.", "In reality an actinide's 5f bands are much changed by spin–orbit coupling and by correlation, which are left out, so the figures for any edge that is made of them are only a rough guide.", "The remaining notes are on the crystal's structure and ground state.", "A partly filled 5f shell has several states in r²SCAN, and a calculation can end in one that is up to 0.1 eV per atom above the lowest, with another gap and another ranking of the magnetic orders.", "r²SCAN puts the filled 5f levels of plutonium too high and the empty ones too low, so the real gap may be much wider than r²SCAN's.", "The ground state's two gaps alone don't show whether spin–orbit coupling has inverted the bands.", "With spin–orbit coupling a gap in r²SCAN is usually too narrow, unless the bands are inverted, so it needn't be nearer the real one than the gap without.", "r²SCAN can choose the wrong magnetic order, or give one to a crystal that really has none."], "caution": "Some of these results are doubtful; see the notes after them.", "structure": {"cell": {"a": 5.907, "b": 3.401, "c": 5.966, "beta": 109.19}, "sites": [["Ca", "1a", 0, 0, 0], ["Ca", "1e", 0.5, 0.5, 0], ["Pu", "1f", 0, 0.5, 0.5], ["Zr", "1g", 0.5, 0, 0.5], ["N", "2m", 0.2483, 0, 0.7161], ["N", "2n", 0.2679, 0.5, 0.2823]], "relaxed_in": "r²SCAN", "starting_structure": "a calculated one from the Alexandria database"}, "values": {"electron_mass_mₑ": 0.43, "electron_masses_by_direction_mₑ": {"at 8° from [101]": 0.33, "along b": 0.35, "at 8° from [10−1]": 0.9}, "electron_density_of_states_mass_mₑ": 0.62, "effective_density_of_conduction_states_at_300_K_per_cm3": 1.2e+19, "distance_to_the_next_conduction_band_of_its_spin_eV": 0.0, "hole_mass_mₑ": 1.1, "hole_masses_by_direction_mₑ": {"at 5° from a": 0.62, "along b": 1.4, "at 5° from the normal to the ab plane": 3.4}, "hole_density_of_states_mass_mₑ": 1.2, "effective_density_of_valence_states_at_300_K_per_cm3": 3.4e+19, "distance_to_the_next_valence_band_of_its_spin_eV": 0.05}, "ground_state": {"method": "r²SCAN", "program": "dft", "energy_above_hull_meV_per_atom": 8, "magnetic_order": "antiferromagnetic", "kind_of_order_is_decided_in_this_method": false}, "notes_on_the_results": {"notes": ["Spin–orbit coupling, which is left out, takes much of r²SCAN's gap, so the real masses may be far from these, and even several times lighter.", "The gap of these bands, 0.49 eV, is well under HSE06's, 1.47, so their edges may be other states than the real ones, or have other shapes.", "The magnetic cell is twice as large as the crystal's primitive cell. That folds the bands, so the next band can be the same one, brought from another wavevector.", "The remaining notes are on the crystal's structure and ground state.", "The ground state's moments on plutonium are the spins alone, without the orbital moments that spin–orbit coupling brings. The real moments on plutonium, and their order, may be quite different, or they may vanish.", "The magnetic order is undecided, since the lowest states are too close to rank with confidence.", "The gap depends on the order: in r²SCAN and on the same k-points, another state, with a net moment of 4.0 μB per formula unit, has no gap."]}, "run_times": {"this_property": ["r²SCAN single point with band energies, 6 runs (16 atoms, 384 k-points, spin-polarised): from 3.7 min (bands at 320 k-points) to 6.0 min (bands at 89 k-points) on 16 vCPUs (Intel Xeon), summing to 28 min.", "BoltzTraP2, band interpolation and Boltzmann transport (16 atoms, 14 bands, 678 irreducible k-points): 47 s on 4 vCPUs (AMD EPYC).", "Together these used 7.6 vCPU-hours."]}}